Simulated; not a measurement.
{"formula": "PdAuAl", "space_group": "P-62m", "property": "Mössbauer parameters", "of": {"nucleus": "197Au"}, "method": {"name": "r²SCAN", "program": "our DFT code", "known_error": "Those of linear gold(I) were 11 to 38% too small, and those of square-planar gold(III) up to 1.9 mm/s off, most of all where the measured one is near zero."}, "notes": ["Spin–orbit coupling is left out, which can move the gradients at and beside Au. In our tests it moved some heavy elements' by next to nothing, and Bi's in Bi₂Se₃ by over half.", "Where the asymmetry is near 1, the signs and Vzz's axis say little."], "structure": {"cell": {"a": 7.018, "c": 3.252}, "sites": [["Pd", "3f", 0.2796, 0, 0], ["Au", "3g", 0.6189, 0, 0.5], ["Al", "1b", 0, 0, 0.5], ["Al", "2c", "1/3", "2/3", 0]], "relaxed_in": "r²SCAN", "starting_structure": "a guess, made by putting other elements into another crystal's structure, and relaxing or resizing it with learned potentials"}, "values": {"sites": {"Au": {"isomer_shift_mm_per_s": null, "quadrupole_splitting_mm_per_s": -0.99, "Vzz_1e21_V_per_m2": -8.24, "asymmetry": 0.92, "Vzz_axis": "at right angles to c (towards a neighbouring Al)"}}}, "ground_state": {"method": "r²SCAN", "program": "our DFT code", "energy_above_hull_meV_per_atom": 0, "magnetic_order": "none"}, "notes_on_the_results": {"notes": ["The parameters are for atoms at rest. Velocities are for the γ ray of 77.3 keV. The splitting has the sign of eQVzz, for the ground level's tabulated quadrupole moment Q of +547 mb (Stone, IAEA, INDC(NDS)-0833, 2021).", "At Au the isomer shift comes out as +1.41 mm/s.", "By Löwdin's projections in our DFT code, Au's d orbitals hold 9.63 electrons, and dxy + dx²−y² − (dxz + dyz)/2 − dz² is −0.01, with z along the axis of Vzz. These counts move charge from anions to cations, so they compare only between sites with like neighbours, and to about 0.03 electron. A positive imbalance makes Vzz more positive, but uneven p orbitals, which aren't counted, often outweigh it.", "The isomer shift is against a source in Pt, from the density at the nucleus by a straight line that is fitted to the measured shifts of 12 sites. It misses those by nearly a fifth of their range, so the shift isn't given as a value.", "The remaining notes are on the crystal's structure and ground state.", "An estimate puts this formula's other structure higher. It rests on a stored DFT result in VASP's r²SCAN, shifted by a fit to the scale of our DFT code's r²SCAN. Only the shift depends on a structure that a learned potential relaxed."]}, "run_times": {"this_property": ["Our DFT code, r²SCAN single point with electric field gradients (9 atoms, 3,600 k-points): 2.4 min on 4 vCPUs (Intel Xeon).", "Our DFT code, r²SCAN single point with electric field gradients on a coarser k-mesh as a check (9 atoms, 1,620 k-points): 65 s on 4 vCPUs (Intel Xeon).", "Our DFT code, r²SCAN single point (9 atoms, 735 k-points): 19 s on 4 vCPUs (AMD EPYC).", "Together these used 15 vCPU-minutes."]}}